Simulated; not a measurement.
{"formula": "Sm3Sb5O12", "space_group": "I-43m", "property": "band gap", "method": {"name": "HSE06, without phonons or spin–orbit coupling, but for the values that name the coupling", "program": "our DFT code"}, "notes": ["HSE06's band edges were sought on its k-mesh, at points where the ground state's bands lie at or near their edges, and where its own levels pointed to a narrower gap. So a place that symmetry doesn't fix is usually taken from those bands, and is only rough.", "Real 4f levels can lie within the gap, and absorb light below it.", "Coordinates of k are in the reciprocal axes of the conventional cell.", "The remaining notes are on the crystal's structure and ground state.", "Sm is calculated as trivalent, with its 4f electrons held in the core, so their moment and levels are left out. Its PAW file is pslibrary's, regenerated with an added f projector that was set by agreement with VASP.", "Sm's empty 4f level may really lie below the conduction band, and narrow the gap.", "The ground state's values with spin–orbit coupling are our DFT code's without it, plus the changes that VASP finds in r²SCAN, since our DFT code can't add it with our PAW files that hold 4f electrons in the core."], "structure": {"cell": {"a": 10.941}, "sites": [["Sm", "12d", 0.25, 0.5, 0], ["Sb", "8c", 0.2447, 0.2447, 0.2447], ["Sb", "12e", 0.2811, 0, 0], ["O", "24g", 0.0986, 0.0986, 0.3931], ["O", "24g", 0.1388, 0.1388, 0.6636]], "relaxed_in": "r²SCAN", "starting_structure": "a calculated one from the Materials Project"}, "values": {"band_gap_eV": 4.26, "gap_type": "direct", "valence_top_at": "near k = (0.32, 0.32, 0.32)", "conduction_bottom_at": "near k = (0.32, 0.32, 0.32)", "least_direct_gap_eV": 4.26, "band_gap_with_spin_orbit_eV": 4.25, "least_direct_gap_with_spin_orbit_eV": 4.25}, "ground_state": {"method": "r²SCAN", "program": "our DFT code", "energy_above_hull_meV_per_atom": 0, "band_gap_eV": 3.62, "band_gap_with_spin_orbit_eV": 3.61, "magnetic_order_without_4f_moments": "none"}, "notes_on_the_results": {"notes": ["The conduction bands are as low at N, to within 0.01 eV.", "The gap with spin–orbit coupling is HSE06's, less the 0.01 eV that the coupling takes from the gap in VASP's r²SCAN on this structure. That is only an estimate. The least direct gap with it is estimated in the same way. The coupling can't be added in our DFT code, since our PAW files with 4f electrons in the core are only scalar-relativistic."], "on_the_method": {"known_error": "In our tests on crystals other than halides to which it gave 4 to 6 eV, HSE06 missed 14 measured band gaps by 0.4 eV on average, nearly always too narrow, and 28 edges of absorption by as much, either way."}}, "run_times": {"this_property": ["Our DFT code, HSE06 single point with band energies (40 atoms, 2×2×2 k-mesh, bands at 4 k-points): 4.9 min on 16 vCPUs (AMD EPYC)."]}}